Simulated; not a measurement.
{"material": "amorphous SiO₂/largely crystalline HfO₂ with an oxide layer of 50% Ag and 50% Y, at 10.9×10¹⁴ cations/cm²", "family": "thinner and thicker dipole layers between amorphous silica and largely crystalline hafnia", "design": {"dopant": "Ag", "codopant": "Y", "share": 50, "cations": 12}, "added_cations_1e14_per_cm2": {"Ag": 5.44, "Y": 5.44}, "method": "Learned potentials made this structure. NEP89 quenched the two films, and PET-MAD relaxed them, and then, with every mass set to 25 u, melted the middle of the stack at 5000 K, held it at 3200 K for 4.5 ps, cooled it to 1400 K in 9 ps and then to 100 K, and relaxed it. r²SCAN in our DFT code at 500 eV (PAW, Γ point, dipole correction) then relaxed it for up to 12 steps, towards 0.12 eV/Å. Atoms tagged 0 stayed where the potentials put them, and those tagged 2 moved as one body. The undoped stacks' and crystalline oxides' values were calculated beforehand in our DFT code, with the same PAW files. A threshold shift is the vacuum step of a blank, which is the same stack with a layer of HfO₂, less this stack's. The blank's layer has as many cations as this one. What HSE06 adds to the blank is taken from a blank with eight. No cell was tested for whether bonds still join the silica to the hafnia.", "check_against_measurements": {"summary": "At these doses this method failed its check, on La, Al and Y. With 4 cations their shifts from the blank were 0.165 V off (root mean square), where predicting no shift gives 0.166, and with 12 they were 0.37 V off, against 0.29. From the stack with no layer, which wasn't the check's zero, they were 0.05 and 0.20 V off. At both doses the three came out in the measured order, and differences between them were 0.04 and 0.31 V off, against 0.26 and 0.47 for predicting none. The measured values were interpolated or scaled from other doses. The other elements, and the gap, thickness and energy, are unchecked.", "properties": {}}, "limits": "There is no silicon channel, gate metal or fixed charge, and the layer was put at the interface by hand. The potentials have no explicit long-range electrostatics. PET-MAD's energies favour large dipoles more than r²SCAN's do, so it probably exaggerates differences between layers. The slab's free faces can set its gap. The melt's height is fixed by an assumed volume for each oxide, which the added thickness mostly repeats.", "zero_of_the_shifts": "The blank only adds HfO₂ to HfO₂, which should shift nothing, yet its vacuum step lies 0.41 ± 0.05 V from that of the stack with no layer, for an unknown cause. So the zero of these shifts is unsure by about that much, and those from the blank were mostly more negative than the measured ones.", "cells": 117, "threshold_shift_V": {"mean": -1.019, "standard_error": 0.088}, "added_thickness_angstrom": {"mean": 3.376, "standard_error": 0.026}, "slab_gap_r2SCAN_plus_HSE06_opening_eV": {"mean": 3.244, "standard_error": 0.061}, "energy_per_cation_from_crystalline_oxide_eV": {"mean": 0.023, "standard_error": 0.022}, "single_cells_shifts_V": [-0.19, -0.35, -0.79, -0.83, 0.17, -3.1, 0.1, -0.03, -0.07, -0.91, -1.16, -1.07, -2.22, -0.77, -2.54, -0.99, 0.96, -1.02, -2.27, 0.09, -2.25, -2.65, -0.18, -0.94, -0.67, -1.93, -1.23, -1.13, -1.21, -0.92, -0.15, -3.02, -1.65, -0.74, -1.27, -1.45, 0.61, -0.74, -1.37, -1.27, -0.53, -1.49, -0.2, -0.93, -0.01, -2.36, -1.54, -0.71, -3.4, -1.39, -0.21, -1.08, -1.48, -0.1, -1.61, -1.09, -2.69, -2.03, -2.48, -0.93, -3.01, -0.86, -0.29, -1.04, -1.94, -2.02, -0.88, -0.56, -1.31, -3.03, -1.34, 0.28, -0.57, -1.2, -0.08, -0.92, -1.16, 0.24, -0.61, -0.19, -1.58, -0.54, -0.55, -0.7, 1.01, -0.3, -1.38, -1.28, -1.0, -2.43, -0.19, -0.9, -1.02, -1.31, -1.07, -2.12, -1.77, -2.01, -0.77, -3.88, -0.27, -1.03, -0.46, -0.5, 0.49, 0.11, -0.77, 1.15, -0.52, -1.39, -0.88, -0.04, 0.42, 0.04, -1.52, -0.46, -1.88], "report": "Means over 117 cells, each ± its standard error. Learned potentials melted, quenched and relaxed them, and r²SCAN relaxed their middles further.\nLeft out: 8 because an atom of the melt reached an outer face; 3 because the gap was under 0.2 eV.\nThreshold shift from the blank: −1.02 ± 0.09 V. Single cells scatter by 0.95 V, with quartiles of −1.48, −0.93 and −0.35 V.\nThat is a dipole of −0.25 ± 0.02 D for each added cation, counted positive where the hafnia's side is positive.\nFrom the stack with no layer, the shift would be −0.58 ± 0.09 V. At this dose that zero came nearer the measurements, on the three elements that were compared.\nFormal ionic charges on the same atoms, with no electronic screening, would give −1.92 ± 0.35 V from the blank.\nIn 4 of the cells, HSE06 at fixed atoms moves the shift by −0.04 ± 0.03 V. That isn't included.\nNo measured shift was compared for Ag.\nMeasured with Y alone, in other stacks: −0.14 V for 0.1 nm of its oxide, and −0.22 V for 0.7 nm (Zheng et al., IEEE Transactions on Electron Devices, 2022).\nAg: effective coordination number 2.9, with Ag–O bonds of 2.28 Å. Of its oxygens, 57% also bind Si and 42% Hf. Its depths have a standard deviation of 2.4 Å.\nY: effective coordination number 5.2, with Y–O bonds of 2.26 Å. Of its oxygens, 40% also bind Si and 60% Hf. Its depths have a standard deviation of 2.2 Å.\nAgainst the stack with no layer, Si–O–Si bridges change by −2.0 ± 0.2 a cell, and oxygens on just one Si by +4.2 ± 0.4. Against the blank, whose HfO₂ itself opens about two bridges, they change by +0.3 ± 0.2 and −0.6 ± 0.4.\nThickness added to the stack with no layer: +3.38 ± 0.03 Å. The melt was held 3.53 Å taller, by an assumed 32.4 Å³ for each added cation with its oxygen, so this thickness mostly repeats an input.\nGap of the whole slab: 3.24 ± 0.06 eV, against 5.09 in the blank. It is r²SCAN's mean of 2.15 eV, plus the 1.09 eV that HSE06 adds in 4 of the cells.\nIn r²SCAN the highest filled state lies 49% on O, 47% on Ag, with 9% in the two unmelted outer layers. In r²SCAN the lowest empty state lies 47% on Ag, 42% on O, with 6% in the two unmelted outer layers. A state's shares are as our DFT code divides it among the atoms, and another division would give other shares.\nEnergy to take in a cation from Ag₂O (space group 224, relaxed in r²SCAN in VASP) and Y₂O₃ (space group 206, relaxed in r²SCAN in VASP): +0.02 ± 0.02 eV. It includes what the fast quench leaves in the glass.\nThe blank's layer has as many cations as this one. What HSE06 adds to the blank is taken from a blank with eight. No cell was tested for whether bonds still join the silica to the hafnia.\nr²SCAN's root mean square force on the melted atoms was 0.25 eV/Å before it relaxed them. The largest force left in a cell has a median of 0.10 eV/Å, and is at most 2.27.", "run_times": ["melt and quench of 2 cells with the learned potential PET-MAD, 64 runs (168 atoms): 2,908 to 5,626 s each on 4 vCPUs (AMD EPYC, Intel Xeon).", "r²SCAN relaxation in our DFT code, 120 runs (168 atoms): 112 to 866 s each on 16 vCPUs (AMD EPYC, Intel Xeon).", "HSE06 single point in our DFT code, 4 runs (168 atoms): 666 to 1,757 s each on 16 vCPUs (AMD EPYC, Intel Xeon)."]}